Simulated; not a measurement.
{"formula": "LaSbO4", "space_group": "P2_1/c", "property": "relaxed structure and formation energy", "method": {"name": "r²SCAN", "program": "our DFT code", "known_error": "On oxides and halides in our tests, it missed measured formation enthalpies by 0.07 eV per atom and volumes by 1% on average. Its competing phases and elements may have used any of our builds. Put on one zero, their energies agreed within 0.13 meV per atom in nine of ten, but about one magnetic run in fifty ended in another state."}, "notes": ["A learned potential took the relaxation's first steps, and DFT finished it. No distortion of lower symmetry was looked for, except any that an order of spins or orbitals brings, so the crystal may be unstable against one.", "The values with spin–orbit coupling rest on a further run, with no atom moved. All the others leave it out.", "The hull is built from a list of measured and predicted phases of these elements, in the same method. Most of those were relaxed by a learned potential and then loosely by DFT, which in a few left the potential's cell as it was.", "A label such as O1 counts that element's sites, in the structure's order.", "The formation energy is relative to double hcp La, rhombohedral Sb and O₂ molecules.", "The gap in r²SCAN is typically 20 to 30% too narrow, by our tests."], "structure": {"cell": {"a": 5.421, "b": 5.095, "c": 13.672, "beta": 109.52}, "sites": [["La", "4e", 0.1553, 0.1994, 0.1638], ["Sb", "4e", 0.4189, 0.2485, 0.4306], ["O", "4e", 0.0877, 0.1244, 0.333], ["O", "4e", 0.2563, 0.5638, 0.4722], ["O", "4e", 0.3632, 0.0714, 0.5552], ["O", "4e", 0.4948, 0.1045, 0.8136]], "relaxed_in": "r²SCAN", "before_relaxation": {"source": "a calculated one from the Materials Project", "space_group": "P2_1/c", "cell": {"a": 5.411, "b": 5.086, "c": 13.623, "beta": 109.26}, "sites": [["La", "4e", 0.1548, 0.1967, 0.1637], ["Sb", "4e", 0.4183, 0.2485, 0.4306], ["O", "4e", 0.0862, 0.1238, 0.3335], ["O", "4e", 0.2562, 0.5639, 0.4734], ["O", "4e", 0.3641, 0.072, 0.5559], ["O", "4e", 0.4917, 0.1025, 0.8126]]}}, "values": {"formation_energy_eV_per_atom": -2.58, "energy_above_hull_meV_per_atom": 0, "cohesive_energy_eV_per_atom": 5.55, "band_gap_eV": 3.89, "gap_is_direct": true, "least_direct_gap_eV": 3.89, "density_g_per_cm3": 6.06, "volume_Å3_per_atom": 14.83, "magnetic_order": "none", "formation_energy_with_spin_orbit_eV_per_atom": -2.574, "band_gap_with_spin_orbit_eV": 3.88, "least_direct_gap_with_spin_orbit_eV": 3.88, "dimensions_of_bonding": 3, "is_polar": false, "nearest_neighbours_Å": {"Sb–O": 1.93, "La–O": 2.39}, "neighbours": {"La": "8 O (6 at 2.39 to 2.54 and 2 at 3.15 to 3.22 Å) [2 more O at 3.85 to 3.95 Å]", "Sb": "6 O at 1.93 to 2.05 Å [SbO₆ octahedron, angles 79 to 101°]", "O1": "1 Sb at 1.95 Å and 3 La (1 at 2.49, 1 at 2.54 and 1 at 3.22 Å)", "O2": "2 Sb at 2.00 and 2.05 Å (101° apart) and 1 La at 2.48 Å", "O3": "2 Sb at 1.98 and 2.04 Å (101° apart) and 1 La at 2.44 Å", "O4": "1 Sb at 1.93 Å and 2 La at 2.39 and 2.46 Å"}, "shortest_distances_of_other_pairs_Å": {"Sb–Sb": 3.11, "La–Sb": 3.45}, "lowest_mixture_of_other_formulas": [{"formula": "LaSb3O9", "space_group": "Cmcm", "share_of_atoms": 0.542, "formation_energy_eV_per_atom": -2.013, "structure_is_from": "the Materials Project"}, {"formula": "La3SbO7", "space_group": "Cmcm", "share_of_atoms": 0.458, "formation_energy_eV_per_atom": -3.158, "structure_is_from": "the Materials Project"}], "energy_above_that_mixture_meV_per_atom": -43}, "notes_on_the_results": {"notes": ["Through its 8 O, La shares edges with 3 La and 4 Sb, and corners with 4 La and 3 Sb. Through its 6 O, Sb shares edges with 4 La and 2 Sb, and corners with 3 La.", "Only estimates put some other structures of this formula higher, so one may still be lower. They rest partly on a stored DFT result in ABINIT's r²SCAN, shifted by a fit to the scale of our DFT code's r²SCAN, and partly on a structure that a learned potential relaxed, and DFT didn't. The nearest are in space groups I4_1/a and P-1, and are estimated to lie about 45 and 130 meV per atom higher.", "The relaxed crystal is itself among the listed phases, one from the Materials Project, and the Materials Project or the COD lists a sample in its space group.", "No moments survive from a start with parallel spins.", "The band gap is direct, at Γ."]}, "run_times": {"relaxation_and_ground_state": ["The learned potential PET-MAD, first guess at the structure, which DFT may not use (24 atoms): 9 s on 4 vCPUs (AMD EPYC).", "Our DFT code, r²SCAN single point, 2 runs (24 atoms): 9 s (32 k-points, spin-polarised) and 10 s (100 k-points) on 16 vCPUs (AMD EPYC).", "Our DFT code, r²SCAN single point (24 atoms, 18 k-points): 11 s on 4 vCPUs (AMD EPYC).", "Our DFT code, r²SCAN relaxation (24 atoms, 32 k-points, 6 steps): 11 s on 16 vCPUs (AMD EPYC).", "Our DFT code, r²SCAN single point with band energies (24 atoms, 32 k-points, bands at 70 k-points): 12 s on 16 vCPUs (AMD EPYC).", "Our DFT code, r²SCAN single point with band energies (24 atoms, 32 k-points, bands at 5 k-points): 15 s on 4 vCPUs (AMD EPYC).", "Our DFT code, r²SCAN+SOC single point with band energies (24 atoms, 18 k-points, bands at 12 k-points): 22 s on 16 vCPUs (AMD EPYC).", "Together these used 19 vCPU-minutes."]}}